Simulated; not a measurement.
{"formula": "AgMg2GaS4", "space_group": "I-42m", "property": "band gap", "method": {"name": "HSE06, without phonons or spin–orbit coupling, but for the values that name the coupling", "program": "dft", "known_error": "In our tests on 80 compounds of Cu or Ag, HSE06 missed the measured gap by 0.35 eV on average, and was usually too narrow."}, "notes": ["HSE06's band edges were sought on its k-mesh, at points where the ground state's bands lie at or near their edges, and where its own levels pointed to a narrower gap. So a place that symmetry doesn't fix is usually taken from those bands, and is only rough.", "Coordinates of k are in the reciprocal axes of the conventional cell."], "structure": {"cell": {"a": 5.737, "c": 10.746}, "sites": [["Ag", "2a", 0, 0, 0], ["Mg", "4d", 0, 0.5, 0.25], ["Ga", "2b", 0, 0, 0.5], ["S", "8i", 0.2286, 0.2286, 0.3763]], "relaxed_in": "r²SCAN", "starting_structure": "a calculated one from the Alexandria database"}, "values": {"band_gap_eV": 3.27, "gap_type": "indirect", "valence_top_at": "near k = (0.63, 0, 0)", "conduction_bottom_at": "Γ", "least_direct_gap_eV": 3.33, "least_direct_gap_at": "Γ", "band_gap_with_spin_orbit_eV": 3.25}, "ground_state": {"method": "r²SCAN", "program": "dft", "energy_above_hull_meV_per_atom": 12, "band_gap_eV": 2.62, "magnetic_order": "none"}, "notes_on_the_results": {"notes": ["The gap with spin–orbit coupling is HSE06's, less the 0.02 eV that the coupling takes from the gap in r²SCAN on this structure."]}, "run_times": {"this_property": ["HSE06 single point with band energies (8 atoms, 75 k-points, bands at 1 k-point): 19 s on 16 vCPUs (AMD EPYC).", "r²SCAN+SOC single point with band energies (8 atoms, 75 k-points, with a search for the band edges): 28 s on 16 vCPUs (AMD EPYC).", "Together these used 13 vCPU-minutes.", "Of these, the runs added for a study of the band edges with spin–orbit coupling used 7.5 vCPU-minutes."]}}